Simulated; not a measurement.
{"formula": "Nb4Fe2N", "space_group": "Fd-3m", "property": "Bader charges", "method": {"name": "r²SCAN, with Bader's analysis of the density", "program": "our DFT code", "known_error": "In our tests on over 100 crystals, our DFT code's and VASP's mean charges of an element differed by 0.01 e in the median, and by about 0.3 e at most, in perchlorates, where our DFT code's match a calculation with all the electrons."}, "notes": ["Sites are numbered by element in the order of the structure's list, and are given only where an element's atoms differ by 0.05 e or more.", "A Bader charge is not an oxidation state: in a salt it's usually smaller, and in an alloy it also counts how the atoms share the space.", "Our own script averages the atoms' charges, and gives any maximum of the density on a bond between two like atoms of a non-metal or metalloid to those atoms.", "Electrons between the atoms, as in an electride, count as an atom's unless the density has a maximum there.", "The remaining notes are on the crystal's structure and ground state.", "r²SCAN can give a metal moments that are too large, or that the real one lacks, and can choose the wrong order."], "values": {"mean_charges_e": {"Nb": 0.78, "Fe": -0.67, "N": -1.79}, "charges_of_unlike_sites_e": {"Nb1": 0.43, "Nb2": 0.9}, "mean_basin_volumes_Å3": {"Nb": 15.2, "Fe": 14.5, "N": 10.2}}, "structure": {"origin_choice": 2, "cell": {"a": 11.687}, "sites": [["Nb", "16c", 0, 0, 0], ["Nb", "48f", 0.4403, 0.125, 0.125], ["Fe", "32e", 0.2065, 0.2065, 0.2065], ["N", "16d", 0.5, 0.5, 0.5]], "relaxed_in": "r²SCAN", "starting_structure": "a calculated one from the Materials Project"}, "ground_state": {"method": "r²SCAN", "program": "our DFT code", "energy_above_hull_meV_per_atom": 0, "magnetic_order": "ferromagnetic"}, "run_times": {"this_property": ["Our DFT code, r²SCAN single point with Bader charges (28 atoms, 6×6×6 k-mesh, spin-polarised): 62 s on 16 vCPUs (AMD EPYC)."]}}